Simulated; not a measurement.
{"formula": "BaPd(PO4)2", "space_group": "C2/m", "property": "Bader charges", "method": {"name": "r²SCAN, with Bader's analysis of the density", "program": "our DFT code", "known_error": "In our tests on over 100 crystals, our DFT code's and VASP's mean charges of an element differed by 0.01 e in the median, and by about 0.3 e at most, in perchlorates, where our DFT code's match a calculation with all the electrons."}, "notes": ["Sites are numbered by element in the order of the structure's list, and are given only where an element's atoms differ by 0.05 e or more.", "A Bader charge is not an oxidation state: in a salt it's usually smaller, and in an alloy it also counts how the atoms share the space.", "Our own script averages the atoms' charges, and gives any maximum of the density on a bond between two like atoms of a non-metal or metalloid to those atoms.", "The remaining notes are on the crystal's structure and ground state.", "In our tests on compounds of Rh, Ir, Pd, Pt or Au with oxygen or a halogen, the gap in r²SCAN was typically 30 to 50% narrower than HSE06's, which may itself be too wide."], "structure": {"cell": {"a": 7.972, "b": 5.216, "c": 7.779, "beta": 95.59}, "sites": [["Ba", "2a", 0, 0, 0], ["Pd", "2c", 0, 0, 0.5], ["P", "4i", 0.3747, 0, 0.6963], ["O", "4i", 0.2471, 0, 0.5371], ["O", "4i", 0.3152, 0, 0.8753], ["O", "8j", 0.0098, 0.2577, 0.3118]], "relaxed_in": "r²SCAN", "starting_structure": "a calculated one from the Open Quantum Materials Database"}, "values": {"mean_charges_e": {"Ba": 1.72, "Pd": 1.69, "P": 3.86, "O": -1.39}, "charges_of_unlike_sites_e": {"O1": -1.34, "O2": -1.54, "O3": -1.34}, "mean_basin_volumes_Å3": {"Ba": 24.9, "Pd": 10.5, "P": 2.9, "O": 14.8}}, "ground_state": {"method": "r²SCAN", "program": "our DFT code", "energy_above_hull_meV_per_atom": 2, "magnetic_order": "none"}, "run_times": {"this_property": ["Our DFT code, r²SCAN single point with Bader charges (12 atoms, 256 k-points): 19 s on 4 vCPUs (AMD EPYC)."]}}